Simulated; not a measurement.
{"formula": "CsAg3Se2", "space_group": "C2/m", "property": "Seebeck coefficient against doping and temperature", "of": {"carriers": "electrons"}, "method": {"name": "Boltzmann equation at a constant relaxation time, on HSE06's bands with spin–orbit coupling, as our own script fitted them to its levels and r²SCAN's", "program": "The DFT code and BoltzTraP2 26.3.1", "known_error": "In our tests on 16 doped crystals with gaps under 1 eV in r²SCAN, it missed 66 measured coefficients by 20 μV/K in the median, and nine in ten by under 70. Our checks add no k-points between the lines that a note describes, so a value can occasionally be off by several times what they show, above all where many bands cross near an edge, as in a supercell."}, "notes": ["Each mass is that of one parabolic band with as many electrons and the same conductivity or Seebeck coefficient. Those are of the electrons alone, and count the undoped crystal's own among them.", "The values without an axis are for grains of all orientations side by side. In so low a symmetry the axes are the conductivity's principal ones, which are found anew at each doping and temperature.", "While one sign of carrier conducts, the coefficient depends on how the relaxation time changes with energy, and not on its length. The second set of values has scattering in proportion to the density of states, which in doped crystals missed measurements by more, nearly always falling short, and sometimes had the wrong sign.", "The highest power factor is sought among the dopings of 10¹⁷ to 10²¹ per cm³ that give the coefficient the carriers' own sign, and leave the Fermi level within 0.5 eV of the gap.", "Doping only moves the Fermi level in the static crystal's bands, which is crude at 10²¹ per cm³. Phonon drag and polarons are left out, and whether the crystal can be so doped or so heated isn't calculated.", "The remaining notes are on the crystal's structure and ground state.", "r²SCAN+rVV10 puts Cu's and Ag's filled d levels too high, so such a compound's gap is typically 0.6 to 1.1 eV too narrow, and can close."], "caution": "Some of these results are doubtful; see the notes after them.", "structure": {"cell": {"a": 16.583, "b": 4.377, "c": 9.137, "beta": 112.23}, "sites": [["Cs", "4i", 0.138, 0, 0.0459], ["Ag", "4i", 0.0573, 0, 0.4051], ["Ag", "4i", 0.3112, 0, 0.5573], ["Ag", "4i", 0.4128, 0, 0.3638], ["Se", "4i", 0.1948, 0, 0.6879], ["Se", "4i", 0.4767, 0, 0.776]], "relaxed_in": "r²SCAN+rVV10", "starting_structure": "a measured one from the Crystallography Open Database"}, "values": {"net_doping_per_cm3": [1e+18, 1e+19, 1e+20, 1e+21], "seebeck_coefficient_microvolt_per_K": {"300 K": [-300, -129, -36, null], "600 K": [-396, -208, -72, null], "900 K": [-443, -262, null, null]}, "seebeck_coefficient_with_scattering_by_density_of_states_microvolt_per_K": {"300 K": [-247, -86, -10, null], "600 K": [-336, -152, -25, null], "900 K": [-386, -198, -45, null]}, "seebeck_coefficient_by_axis_microvolt_per_K": {"best conducting": {"300 K": [-305, -134, -40, null], "600 K": [-403, -215, -79, null], "900 K": [-460, -271, -116, null]}, "second": {"300 K": [-300, -129, null, null], "600 K": [-395, -206, null, null], "900 K": [-445, -259, null, null]}, "third": {"300 K": [-296, -124, -32, null], "600 K": [-388, -200, -65, null], "900 K": [-416, -252, -97, null]}}, "conductivity_over_relaxation_time_1e18_per_ohm_m_s": {"300 K": [0.12, 1.1, 8.5, null], "600 K": [0.11, 1.0, 8.2, null], "900 K": [0.1, 0.95, 7.8, null]}, "conductivity_over_relaxation_time_by_axis_1e18_per_ohm_m_s": {"best conducting": {"300 K": [0.13, 1.3, 11, null], "600 K": [0.12, 1.2, 10, null], "900 K": [0.12, 1.1, 10, null]}, "second": {"300 K": [0.11, 1.1, 8.0, null], "600 K": [0.1, 0.99, null, null], "900 K": [0.095, 0.9, null, null]}, "third": {"300 K": [0.11, 1.0, 6.9, null], "600 K": [0.098, 0.93, 6.6, null], "900 K": [0.089, 0.82, 6.2, null]}}, "undoped_seebeck_coefficient_microvolt_per_K": {"600 K": -401, "900 K": -292}, "undoped_seebeck_coefficient_with_scattering_by_density_of_states_microvolt_per_K": {"600 K": -780, "900 K": -524}, "undoped_seebeck_coefficient_by_axis_microvolt_per_K": {"best conducting": {"600 K": 50, "900 K": 34}, "second": {"600 K": -801, "900 K": -575}, "third": {"600 K": -687, "900 K": -452}}, "undoped_conductivity_over_relaxation_time_1e18_per_ohm_m_s": {"600 K": 0.00055, "900 K": 0.02}, "undoped_conductivity_over_relaxation_time_by_axis_1e18_per_ohm_m_s": {"best conducting": {"600 K": 0.00071, "900 K": 0.025}, "second": {"600 K": 0.00049, "900 K": 0.019}, "third": {"600 K": 0.00044, "900 K": 0.016}}, "undoped_carriers_of_each_sign_per_cm3": {"600 K": 3900000000000000.0, "900 K": 1.6e+17}, "fermi_level_above_the_conduction_band_bottom_eV": {"300 K": [-0.02, 0.07, 0.29, null], "600 K": [-0.11, 0.03, 0.28, null], "900 K": [-0.21, -0.02, 0.25, null]}, "conductivity_mass_in_electron_masses": {"300 K": [0.24, 0.25, 0.33, null], "600 K": [0.26, 0.27, 0.34, null], "900 K": [0.29, 0.3, 0.36, null]}, "seebeck_mass_in_electron_masses": {"300 K": [0.22, 0.23, 0.26, null], "600 K": [0.23, 0.24, 0.27, null], "900 K": [0.25, 0.25, null, null]}, "highest_power_factor_over_relaxation_time_1e10_W_per_m_K2_s": {"300 K": 1.9, "600 K": 5.1, "900 K": null}, "doping_at_that_power_factor_per_cm3": {"300 K": 1e+19, "600 K": 3e+19, "900 K": null}, "seebeck_coefficient_at_that_power_factor_microvolt_per_K": {"300 K": -132, "600 K": -138, "900 K": null}, "gap_of_these_bands_eV": 0.94}, "ground_state": {"method": "r²SCAN+rVV10", "program": "dft", "energy_above_hull_meV_per_atom": 0, "magnetic_order": "none"}, "notes_on_the_results": {"notes": ["The bands are r²SCAN's, corrected by a fit to HSE06's own levels at 37 k-points. Near the edges the fit misses a point that is left out of it by about 5 meV, on average.", "The bands have a gap of 0.94 eV, against a gap of 0.50 eV in r²SCAN with spin–orbit coupling. HSE06 was made self-consistent on a thin k-mesh, which can widen a narrow gap by about 0.05 eV.", "Within 0.3 eV of their bottom, the conduction bands have minima at Γ (one valley).", "The sums count the calculated bands' states within 1.2 eV of the band edges, with BoltzTraP2's limit on the Fermi function's argument (fd._FD_XMAX) set to 60. For the second set, our script finds the mean squared velocity at each energy in bins of 0.005 meV, on up to eight randomly shifted k-meshes.", "BoltzTraP2 interpolated the bands from 2,406 k-points that symmetry leaves distinct, and misses further points near the edges by about 1 meV. The crystal's lattice planes lie up to 8.5 Å apart, so each k-point near a band edge was put on a line of 16 across the zone, at right angles to those planes. As a check, the sums were repeated with lines of half as many, and with a Fourier series that is smoother from one line to the next, each time with other random shifts. That changes the given tables of Seebeck coefficients and conductivities by 4% or less, with a coefficient's size taken as at least 86 μV/K and at most 500. Any that it changes by over 5%, or doesn't give, is null, as is an axis's coefficient wherever its conductivity is. So is any mass or power factor that rests on one, or itself changes by over 10%, or whose best doping isn't settled.", "The undoped crystal's own electrons and holes change the coefficient by 10 μV/K or more up to 10¹⁸ per cm³ at 900 K, and the second set's often at heavier doping and lower temperature too. Those values hang on the gap, and on giving electrons and holes the same relaxation time.", "The undoped values hang on the gap, and the coefficient above all on the assumption that electrons and holes have the same relaxation time. At 600 K they hold only for a perfect crystal, since a real one's defects can outnumber so few carriers. At 300 K so few carriers cross the gap that they aren't given.", "A Seebeck coefficient is also null where the Fermi level would lie over 0.5 eV beyond the gap, which wasn't calculated."]}, "run_times": {"this_property": ["r²SCAN single point, 2 runs (12 atoms): 7 s (36 k-points) and 70 s (144 k-points) on 4 vCPUs.", "r²SCAN single point with band energies, 3 runs (12 atoms, 80 k-points): from 18 s (bands at 11 k-points) to 32 s (bands at 142 k-points) on 4 vCPUs (Intel Xeon 6975P-C), summing to 76 s.", "r²SCAN+SOC single point with band energies, 8 runs (12 atoms, 80 k-points): from 15 s (bands at 8 k-points) to 77 s (bands at 54 k-points) on 16 vCPUs, summing to 5.9 min.", "Gaussian-process model of a hybrid's correction to the bands, 3 runs: 2 s each on 4 vCPUs (AMD EPYC), summing to 6 s.", "HSE06+SOC single point with band energies, 4 runs (12 atoms, 16 k-points, light settings): from 53 s to 3.5 min (both of those: bands at 6 k-points) on 32 vCPUs, summing to 8.7 min.", "r²SCAN+SOC single point with band energies, 26 runs (12 atoms, 80 k-points): from 45 s to 4.2 min (both of those: bands at 81 k-points) on 16 vCPUs (Intel Xeon), summing to 51 min.", "BoltzTraP2, band interpolation and Boltzmann transport, 3 runs (12 atoms, 8 bands): from 16 s (1,214 irreducible k-points) to 36 s (2,406 irreducible k-points) on 4 vCPUs (AMD EPYC), summing to 80 s.", "BoltzTraP2, band interpolation and search for valleys (12 atoms, 8 bands, 326 irreducible k-points): 4 s on 4 vCPUs (AMD EPYC).", "Together these used 20 vCPU-hours."]}}